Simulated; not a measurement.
{"formula": "BaAl2O(BO3)2", "space_group": "R32", "property": "point defect", "of": {"defect": "F on O's site", "site": ["O", "3b", 0, 0, 0.5]}, "method": {"name": "r²SCAN supercell at one k-point, searched from several starting structures in PBEsol, corrected for its size, and set against HSE06's band edges", "program": "VASP 6.6.1, with our DFT code for the band edges and the permittivity, and pydefect 0.10.1 for the correction", "known_error": "Twenty donors' levels were 0.15 eV from measured ones on average, but the seven deeper than 0.1 eV were 0.4 off and the worst 1.4; formation energies were 0.5 eV off for Schottky and Frenkel pairs, nearly all in halides, and a like calculation of neutral oxygen vacancies was 0.8 eV off."}, "notes": ["The remaining notes are on the crystal's structure and ground state.", "The gap in r²SCAN is typically 20 to 30% too narrow, by our tests."], "caution": "Some of these results are doubtful; see the notes after them.", "values": {"host_band_gap_eV": 6.39, "stable_charges": [1, -1], "transition_levels": [{"charges": "+1/-1", "above_valence_band_eV": 5.45, "below_conduction_band_eV": 0.94}], "formation_energy_with_fermi_level_at_valence_band_top_eV": {"+1": -2.92, "0": 2.65, "-1": 7.97}, "formation_energy_with_fermi_level_in_mid_gap_eV": 0.27, "growth_for_these_energies": {"favours_the_defect": "most", "chemical_potentials_from_elements_at_0_K_eV": {"F": -5.04, "O": -4.36}, "in_equilibrium_with": ["the phases into which the crystal would decompose, in its place", "solid Al₂O₃ from the Materials Project", "solid Ba₇Al₆₄O₁₀₃ from the Materials Project", "solid Ba₆Al₄(B₆O₁₃)(B₆O₁₄)(BO₃)₂", "solid B₆O from the Materials Project", "solid Ba₃B₆O₁₁F₂ from the Materials Project"]}, "capture_of_a_carrier": {"charge_before": -1, "captures": "hole", "zero_phonon_line_eV": 5.32, "relaxation_energy_eV": 1.82, "mean_phonon_energy_meV": 68, "huang_rhys_factor": 26.8, "classical_barrier_to_nonradiative_capture_eV": 1.68, "emission_peak_if_radiative_eV": 3.5, "emission_width_at_300_K_eV": 0.89}}, "structure": {"cell": {"a": 5.022, "c": 24.519}, "sites": [["Ba", "3a", 0, 0, 0], ["Al", "6c", 0, 0, 0.4315], ["B", "6c", 0, 0, 0.2632], ["O", "3b", 0, 0, 0.5], ["O", "18f", 0.0269, 0.5748, 0.9328]], "relaxed_in": "r²SCAN", "starting_structure": "a calculated one from the Materials Project"}, "ground_state": {"method": "r²SCAN", "program": "our DFT code", "energy_above_hull_meV_per_atom": 18, "magnetic_order": "none"}, "notes_on_the_results": {"notes": ["Charges from +1 to −1 were calculated, in a supercell of 48 atoms whose images lie 10.0 Å apart. There, at one mean-value k-point, away from Γ, VASP relaxed ten defect structures with PBEsol, and then, with r²SCAN, the best at each charge that the defect held. A relaxation stops, often at its first step in the second functional, once it is predicted to gain under 4 meV more in the first or 8 meV in the second, and that gain is counted. One that runs out of steps may have up to 50 meV left. The size correction (after Kumagai and Oba) uses a static permittivity of 4.9 to 6.2 by axis. Of two sites it is on the one that is lowest at a charge of +1, by 1.04 eV in PBEsol. Its other charges were started only there, and on another site its levels may differ.", "Aligned by the mean electrostatic potential, HSE06's valence-band top lies 0.82 eV below r²SCAN's, and its conduction-band bottom 0.31 eV above r²SCAN's, whose gap is 5.26 eV with the supercell's settings. Unless it is said below, a deep level stays put while those edges move, so its depth changes by that edge's shift.", "The level (+1/−1) takes more than one electron at once (negative U), and there the charge 0 lies 0.13 eV higher.", "At a charge of +1, it has 2 Al at 1.75 Å, where O had 2 Al at 1.68 Å. At a charge of −1, it has 2 Al at 1.93 to 2.07 Å, where O had 2 Al at 1.68 Å, and lies 1.6 Å off the site.", "These energies put the crystal 18 meV per atom above its competing phases of other formulas, which is within the functional's error, so it is taken as level with them, which narrows the chemical potentials' range or fixes them.", "At a charge of −1 the defect can capture a hole from the valence-band top, which frees 5.32 eV. The atoms then move, by 2.6 amu^½ Å in mass-weighted distance, and give 1.82 eV to phonons, so the emission peaks at 3.50 eV. Of that relaxation, 0.56 eV is the correction for the cell's size, mostly for the ions' polarisation beyond it. The motion and its forces are only those within the cell. By the forces that set off that motion, the phonons' mean energy is 68 meV, and so the Huang–Rhys factor is 27. That makes the band 0.83 eV wide at half its height in the cold, and 0.89 eV at 300 K. The two states' parabolas cross 1.7 eV up, which is the classical barrier to capture without light. Any error in HSE06's gap passes into these energies. This capture is at the level (0/−1), 5.32 eV above the valence-band top and 1.07 eV below the conduction-band bottom. That isn't among the levels above, since the state at a charge of 0 misses being stable by 0.13 eV where it comes nearest. In that state, with one unpaired electron and 75% of the atoms' spin on one F, two Al and one O, it has 2 Al at 1.83 to 1.86 Å, where O had 2 Al at 1.68 Å, and lies 1.1 Å off the site. Stiff modes rule the phonons' mean energy, so the Huang–Rhys factor is a lower bound. The hole is taken from its band's edge, though by this method it first traps itself in this crystal, by 1.17 eV, which would lower the zero-phonon line by as much. In our tests in GaN, this method's emission peaks were 0.15 to 0.9 eV too low.", "F₂ and O₂ are taken as no richer than at 1000 K and 1 bar, and all else is at 0 K. With the Fermi level less than 2.92 eV above the valence-band top its energy is below zero, so it would form until it had pushed the Fermi level back.", "Only the nearest neighbours are listed, so longer bonds may be left out. HSE06 often makes so wide a gap too narrow, by a few tenths of an eV or, in the widest, by over 2 eV, so levels may lie further from one edge or both than is given, and one just inside the true gap may be missed. The edges' error also passes into the formation energies of charged states, and of those with a shallow or localised carrier."]}, "run_times": {"this_property": ["Our DFT code, r²SCAN single point (12 atoms, 64 k-points): 7 s on 4 vCPUs (AMD EPYC).", "Our DFT code, HSE06 single point with band energies (12 atoms, 32 k-points, bands at 1 k-point): 22 s on 16 vCPUs (AMD EPYC).", "Our DFT code, r²SCAN single point with band energies (12 atoms, 108 k-points, bands at 4 k-points): 10 s on 4 vCPUs (AMD EPYC).", "Our DFT code, r²SCAN DFPT Γ-point phonons, permittivity and Born charges with their ground state (12 atoms, 64 k-points, further k-points of its own for the field's response): 19 s on 16 vCPUs (AMD EPYC).", "pydefect, finite-size charge corrections, 10 runs: 2 to 3 s each on 4 vCPUs, summing to 26 s.", "Its runs, timed or not, include those on the perfect crystal, and any on an element, but not those behind its hull of competing phases."]}}